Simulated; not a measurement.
{"formula": "Sn2As2Te5", "space_group": "P-3m1", "property": "Seebeck coefficient against doping and temperature", "of": {"carriers": "holes"}, "method": {"name": "Boltzmann equation at a constant relaxation time, on r²SCAN's bands with spin–orbit coupling and without rVV10", "program": "The DFT code and BoltzTraP2 26.3.1", "known_error": "In our tests on six undoped semimetals at 300 K, it had the wrong sign in four, and missed the measured coefficients by 9 to 177 μV/K. In later tests with the DFT code on ScAs and WSi₂, whose bands overlap by over 1 eV, it had the right signs, and missed their small coefficients by up to 7 μV/K. In our tests on 18 doped crystals with gaps under 1 eV in r²SCAN, it missed 76 measured coefficients by 24 μV/K in the median, and nine in ten by under 100. Our checks add no k-points between the lines that a note describes, so a value can occasionally be off by several times what they show, above all where many bands cross near an edge, as in a supercell."}, "notes": ["The undoped values hang on the gap, and the coefficient above all on the assumption that electrons and holes have the same relaxation time.", "Each mass is that of one parabolic band with as many holes and the same conductivity or Seebeck coefficient. Those are of the holes alone, and count the undoped crystal's own among them.", "The values without an axis are for grains of all orientations side by side.", "While one sign of carrier conducts, the coefficient depends on how the relaxation time changes with energy, and not on its length. The second set of values has scattering in proportion to the density of states, which in doped crystals missed measurements by more, nearly always falling short, and sometimes had the wrong sign.", "The highest power factor is sought among the dopings of 10¹⁷ to 10²¹ per cm³ that give the coefficient the carriers' own sign, and leave the Fermi level within 0.5 eV of the gap.", "Doping only moves the Fermi level in the static crystal's bands, which is crude at 10²¹ per cm³. Phonon drag and polarons are left out, and whether the crystal can be so doped or so heated isn't calculated.", "The remaining notes are on the crystal's structure and ground state.", "With spin–orbit coupling a gap in r²SCAN+rVV10 is usually too narrow, so it needn't be nearer the real one than the gap without."], "caution": "Some of these results are doubtful; see the notes after them.", "structure": {"cell": {"a": 4.239, "c": 17.031}, "sites": [["Sn", "2d", "1/3", "2/3", 0.1148], ["As", "2c", 0, 0, 0.3325], ["Te", "1a", 0, 0, 0], ["Te", "2d", "1/3", "2/3", 0.419], ["Te", "2d", "1/3", "2/3", 0.7739]], "relaxed_in": "r²SCAN+rVV10", "starting_structure": "a calculated one, made by putting other elements into a structure from the Materials Project or the Crystallography Open Database and relaxing it with the learned potential PET-OMat"}, "values": {"net_doping_per_cm3": [1e+18, 1e+19, 1e+20, 1e+21], "seebeck_coefficient_microvolt_per_K": {"300 K": [161, 226, 108, 37], "600 K": [89, 115, 161, 67], "900 K": [44, 54, 122, 96]}, "seebeck_coefficient_with_scattering_by_density_of_states_microvolt_per_K": {"300 K": [20, 54, 41, 3], "600 K": [33, 40, 58, 7], "900 K": [24, 27, 44, 19]}, "seebeck_coefficient_by_axis_microvolt_per_K": {"a": {"300 K": [147, 225, 106, 31], "600 K": [73, 100, 153, 57], "900 K": [28, 38, 107, 86]}, "c": {"300 K": [226, 232, 113, 50], "600 K": [167, 185, 191, 89], "900 K": [105, 115, 176, 120]}}, "conductivity_over_relaxation_time_1e18_per_ohm_m_s": {"300 K": [1.5, 2.9, 19, 81], "600 K": [6.6, 7.0, 16, 76], "900 K": [14, 15, 18, 71]}, "conductivity_over_relaxation_time_by_axis_1e18_per_ohm_m_s": {"a": {"300 K": [1.8, 3.5, 23, 86], "600 K": [8.2, 8.6, 18, 81], "900 K": [17, 18, 21, 75]}, "c": {"300 K": [0.77, 1.7, 11, 70], "600 K": [3.4, 3.8, 9.7, 67], "900 K": [8.5, 8.8, 12, 63]}}, "undoped_seebeck_coefficient_microvolt_per_K": {"300 K": 135, "600 K": 86, "900 K": 42}, "undoped_seebeck_coefficient_with_scattering_by_density_of_states_microvolt_per_K": {"300 K": 15, "600 K": 33, "900 K": 24}, "undoped_seebeck_coefficient_by_axis_microvolt_per_K": {"a": {"300 K": 119, "600 K": 70, "900 K": 27}, "c": {"300 K": 213, "600 K": 164, "900 K": 104}}, "undoped_conductivity_over_relaxation_time_1e18_per_ohm_m_s": {"300 K": 1.4, "600 K": 6.6, "900 K": 14}, "undoped_conductivity_over_relaxation_time_by_axis_1e18_per_ohm_m_s": {"a": {"300 K": 1.7, "600 K": 8.1, "900 K": 17}, "c": {"300 K": 0.7, "600 K": 3.4, "900 K": 8.5}}, "undoped_carriers_of_each_sign_per_cm3": {"300 K": 3.5e+18, "600 K": 2.7e+19, "900 K": 7.6e+19}, "fermi_level_below_the_valence_band_top_eV": {"300 K": [-0.02, 0.01, 0.09, 0.28], "600 K": [-0.03, -0.02, 0.06, 0.27], "900 K": [-0.03, -0.03, 0.02, 0.25]}, "conductivity_mass_in_electron_masses": {"300 K": [0.11, 0.11, 0.15, 0.35], "600 K": [0.18, 0.18, 0.2, 0.37], "900 K": [0.25, 0.25, 0.26, 0.4]}, "seebeck_mass_in_electron_masses": {"300 K": [0.76, 0.79, 0.85, 1.2], "600 K": [0.89, 0.89, 0.91, 1.1], "900 K": [0.99, 0.99, 1.0, 1.2]}, "highest_power_factor_over_relaxation_time_1e10_W_per_m_K2_s": {"300 K": 25, "600 K": 45, "900 K": 68}, "doping_at_that_power_factor_per_cm3": {"300 K": 5e+19, "600 K": 2e+20, "900 K": 6e+20}, "seebeck_coefficient_at_that_power_factor_microvolt_per_K": {"300 K": 151, "600 K": 134, "900 K": 116}, "gap_of_these_bands_eV": 0.01}, "ground_state": {"method": "r²SCAN+rVV10", "program": "dft", "energy_above_hull_meV_per_atom": 34, "magnetic_order": "none"}, "notes_on_the_results": {"notes": ["The undoped crystal's own electrons and holes change the coefficient by 10 μV/K or more up to 10¹⁹ per cm³ at 300 K, up to 10²⁰ at 600 K and up to 10²⁰ at 900 K, and the second set's often at heavier doping and lower temperature too. Those values hang on the gap, and on giving electrons and holes the same relaxation time. r²SCAN usually makes a gap too narrow.", "The bands have next to no gap or overlap, against a gap of 0.15 eV without spin–orbit coupling. A narrow gap or an overlap can change much with the method, and these results with it.", "The sums count the calculated bands' states within 1.2 eV of the band edges, with BoltzTraP2's limit on the Fermi function's argument (fd._FD_XMAX) set to 60. For the second set, our script finds the mean squared velocity at each energy in bins of 0.005 meV, on up to eight randomly shifted k-meshes.", "BoltzTraP2 interpolated the bands from 4,010 k-points that symmetry leaves distinct, and misses further points near the edges by about 1 meV. The crystal's lattice planes lie up to 17.0 Å apart, so each k-point near a band edge was put on a line of 16 across the zone, at right angles to those planes. As a check, the sums were repeated with lines of half as many, and with a Fourier series that is smoother from one line to the next, and on a coarser mesh of the interpolated bands, each time with other random shifts. That changes the given tables of Seebeck coefficients and conductivities by 3% or less, with a coefficient's size taken as at least 86 μV/K and at most 500.", "The remaining notes are on the crystal's structure and ground state.", "In r²SCAN+rVV10, a gap as narrow as this crystal's is often half the real one, or less."]}, "run_times": {"this_property": ["r²SCAN single point, 2 runs (9 atoms): 8 s (36 k-points) and 14 s (225 k-points) on 4 vCPUs (AMD EPYC).", "r²SCAN single point with band energies, 2 runs (9 atoms, 144 k-points): 11 s (bands at 96 k-points) and 12 s (bands at 78 k-points) on 16 vCPUs (AMD EPYC).", "r²SCAN single point with band energies, 3 runs (9 atoms, 144 k-points): from 13 s to 25 s (both of those: bands at 51 k-points) on 4 vCPUs, summing to 53 s.", "r²SCAN+SOC single point with band energies, 4 runs (9 atoms, 98 k-points): from 15 s (bands at 27 k-points) to 55 s (bands at 258 k-points) on 16 vCPUs (AMD EPYC), summing to 2.6 min.", "r²SCAN+SOC single point with band energies, 14 runs (9 atoms, 98 k-points): from 49 s to 4.4 min (both of those: bands at 244 k-points) on 16 vCPUs (Intel Xeon), summing to 26 min.", "BoltzTraP2, band interpolation and Boltzmann transport, 2 runs (9 atoms, 10 bands, 4,010 irreducible k-points): 3.0 to 3.4 min each on 16 vCPUs.", "BoltzTraP2, band interpolation and Boltzmann transport, 2 runs (9 atoms, 10 bands): 62 s (2,018 irreducible k-points) and 2.2 min (4,010 irreducible k-points) on 4 vCPUs (Intel Xeon).", "Together these used 9.8 vCPU-hours."]}}